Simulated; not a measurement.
{"formula": "SrPd4Au8", "space_group": "I4/mmm", "property": "optical response and colour of a metal", "method": {"name": "r²SCAN", "program": "dft", "known_error": "In our tests on 21 metals, its reflectance near 633 nm missed the measured one by 4 percentage points in the median, but by 19 to 28 in copper, TiN and AuAl₂, and in an earlier test by 38 in VN."}, "notes": ["The spectrum is that of independent particles, without local fields or spin–orbit coupling. The free electrons' damping isn't calculated, but taken as 0.1 eV. The transitions between bands are smeared by 0.1 eV, and their lifetimes, which would smooth peaks and dips, are left out.", "A reflectance is a flat surface's at normal incidence, and the colour is that of its mirror reflection in daylight. They and ε are means over polarisations. The film is free-standing and has that mean ε, and the sunlight is AM1.5G. The sphere is far smaller than the wavelength, and a value for a range is a mean over photon energy.", "r²SCAN puts the filled d bands of Au too high, so any transitions from them begin too low, in a true metal by some tenths of an eV.", "The lowest plasmon is taken as the first energy at which ε₁ rises through zero with an ε₂ under 2, or under 5 if that zero is sharp."], "structure": {"cell": {"a": 9.265, "c": 5.566}, "sites": [["Sr", "2a", 0, 0, 0], ["Pd", "8f", 0.25, 0.25, 0.25], ["Au", "8i", 0.3417, 0, 0], ["Au", "8j", 0.2781, 0.5, 0]], "relaxed_in": "r²SCAN", "starting_structure": "a calculated one from the Alexandria database"}, "values": {"unscreened_plasma_energy_of_free_electrons_eV": 4.74, "least_unscreened_plasma_energy_over_polarisations_eV": 4.29, "polarisation_of_plasmon_and_onset": "across c", "lowest_plasmon_eV": null, "interband_onset_eV": null, "reflectance_percent": {"450 nm": 48, "550 nm": 51, "633 nm": 54, "650 nm": 55}, "permittivity_at_633_nm": {"ε1": -3.8, "ε2": 14}, "interband_ε2": {"0.5 eV": 88, "0.75 eV": 52, "1 eV": 30, "1.25 eV": 20, "1.5 eV": 18, "2 eV": 13, "3 eV": 11, "5 eV": 4.8}, "plasmonic_quality_−ε1/ε2_at_633_nm": 0.28, "colour_CIELAB": {"L*": 77, "a*": 0, "b*": 3, "C*": 3}, "sunlight_absorbed_by_an_opaque_piece_percent": 38, "daylight_through_a_10_nm_film_percent": 31, "width_of_hyperbolic_range_eV": 0.0, "absorption_of_a_small_sphere_in_water_um2_per_um3": {"400 to 700 nm": 21, "700 to 1350 nm": 6.1}, "mean_interband_ε2_from_800_to_2500_nm": 38}, "ground_state": {"method": "r²SCAN", "program": "dft", "energy_above_hull_meV_per_atom": 23, "magnetic_order": "none"}, "notes_on_the_results": {"notes": ["The free electrons' plasma energy is 4.74 eV (4.9 across c and 4.3 along c). The plasmon is given for light polarised across c, where the crystal conducts best. That polarisation's ε₁ first rises through zero at 6.91 eV, but with an ε₂ of 3.2 that is too damped to count as a plasmon. With such a loss a zero counts only if its width is under a fifth of its energy, and this one's width is more than that energy. That polarisation has no plasmon up to 24 eV.", "For light polarised across c, the ε₂ of the transitions between bands is already over 1 at 0.3 eV, the lowest energy that is looked at, so no onset is given.", "At 633 nm, depending on the polarisation, it reflects 56% across c and 51% along c, a contrast of 5 points.", "The absorption of a small sphere of it in water has no strong, clear peak between 0.5 and 5 eV, but rises to 99 μm² per μm³ by 5 eV. The sphere's plasmon needs ε₁ near −3.5 and a small ε₂.", "From 2.08 eV to 2.21 eV, ε₁ is negative for one polarisation and positive for another. But to count as hyperbolic it has to be larger in size than ε₂ in both, and no such range is 0.05 eV wide. Within that stretch it comes nearest at 2.16 eV, where ε is −3.0 + 13i across c and 0.44 + 16i along c."]}, "run_times": {"this_property": ["r²SCAN single point with independent-particle optics (13 atoms, 256 k-points, 128-point k-mesh for the optics, 214 bands, k·p interpolation between the k-points): 3.2 min on 4 vCPUs (AMD EPYC)."]}}